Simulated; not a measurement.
{"formula": "C4H3Cl4O4Rb", "space_group": "P-1", "property": "relaxed structure and formation energy", "method": {"name": "r²SCAN+rVV10", "program": "dft", "known_error": "On molecular and organic crystals with hydrogen in our tests, none with a Hubbard U, it put 14 formation energies 0.1 eV per atom below their measured enthalpies, and made volumes 5% too small, on average. Its competing phases and elements may have used one too. Put on one zero, their energies agreed within 0.13 meV per atom in nine of ten, but about one magnetic run in fifty ended in another state."}, "notes": ["The hull is built from a list of measured and predicted phases of these elements, in the same method. Most of those were relaxed by a learned potential and then loosely by DFT, which in a few left the potential's cell as it was.", "An organic compound can lie far above the hull and still keep, since its bonds change only over high barriers.", "The groups are judged by their atoms' distances, and leave out bonds to metals.", "A label such as H1 counts that element's sites, in the structure's order.", "The formation energy is relative to bcc Rb, H₂ molecules, graphite, O₂ molecules and Cl₂ molecules.", "Our list of phases has no other structure of this formula, so none was compared.", "The gap in r²SCAN+rVV10 is typically 20 to 30% too narrow, by our tests."], "caution": "Some of these results are doubtful; see the notes after them.", "values": {"formation_energy_eV_per_atom": -0.873, "energy_above_hull_meV_per_atom": 183, "cohesive_energy_eV_per_atom": 4.33, "band_gap_eV": 4.47, "gap_is_direct": false, "least_direct_gap_eV": 4.52, "density_g_per_cm3": 2.34, "volume_Å3_per_atom": 15.19, "magnetic_order": "none", "covalent_groups_of_non_metals_per_formula_unit": {"C2H2Cl2O2": 1, "C2HCl2O2": 1}, "dimensions_of_bonding": 2, "is_polar": false, "nearest_neighbours_Å": {"H–O": 1.07, "H–C": 1.09, "C–O": 1.22, "C–Cl": 1.76, "Rb–O": 2.89}, "neighbours": {"Rb": "7 O at 2.89 to 2.99 Å and 3 Cl (1 at 3.58, 1 at 3.69 and 1 at 3.75 Å) [2 more O at 3.85 Å]", "H1 and H3": "1 C at 1.09 Å", "H2": "2 O at 1.07 and 1.40 Å (178° apart)", "C1 and C4": "2 O at 1.22 to 1.30 Å (126° apart) and 1 C at 1.52 to 1.54 Å", "C2 and C3": "1 H at 1.09 Å, 1 C at 1.52 to 1.54 Å and 2 Cl at 1.76 to 1.80 Å", "O1 and O4": "1 C at 1.22 to 1.24 Å and 2 Rb at 2.89 to 2.97 Å", "O2": "1 C at 1.27 Å, 1 H at 1.40 Å and 2 Rb at 2.93 and 2.99 Å", "O3": "1 H at 1.07 Å, 1 C at 1.30 Å and 1 Rb at 2.90 Å", "Cl1 and Cl4": "1 C at 1.78 to 1.80 Å", "Cl2": "1 C at 1.79 Å and 2 Rb at 3.58 and 3.75 Å", "Cl3": "1 C at 1.76 Å and 1 Rb at 3.69 Å"}, "shortest_distances_of_other_pairs_Å": {"Rb–C": 3.62}, "lowest_mixture_of_other_formulas": [{"formula": "RbH3Cl4", "space_group": "R-3c", "share_of_atoms": 0.5, "formation_energy_eV_per_atom": -1.075, "structure_is_by_analogy": true}, {"formula": "CO2", "space_group": "Pa-3", "share_of_atoms": 0.375, "formation_energy_eV_per_atom": -1.384, "structure_is_from": "the Materials Project"}, {"formula": "C", "share_of_atoms": 0.125}], "energy_above_that_mixture_meV_per_atom": 183}, "measured": ["The calculation began from the structure of COD 2006724 (Yoshida and Kashino, Acta Crystallographica C, 1997, doi:10.1107/S0108270197099368).", "Measured: volume 16.44 Å³/atom (295 K, diffraction)."], "structure": {"cell": {"a": 6.25, "b": 7.206, "c": 11.332, "alpha": 85.67, "beta": 74.91, "gamma": 80.8}, "sites": [["Rb", "2i", 0.2196, 0.2351, 0.4581], ["H", "2i", 0.1534, 0.067, 0.831], ["H", "2i", 0.298, 0.6796, 0.5662], ["H", "2i", 0.2875, 0.87, 0.204], ["C", "2i", 0.1897, 0.8629, 0.695], ["C", "2i", 0.1961, 0.9157, 0.8216], ["C", "2i", 0.3342, 0.7299, 0.2404], ["C", "2i", 0.3645, 0.7432, 0.3701], ["O", "2i", 0.0571, 0.9594, 0.6445], ["O", "2i", 0.2708, 0.6329, 0.4537], ["O", "2i", 0.3198, 0.7109, 0.6532], ["O", "2i", 0.4782, 0.8626, 0.3824], ["Cl", "2i", 0.025, 0.1913, 0.0757], ["Cl", "2i", 0.1203, 0.5956, 0.2351], ["Cl", "2i", 0.4532, 0.8434, 0.8602], ["Cl", "2i", 0.4037, 0.3635, 0.8564]], "relaxed_in": "r²SCAN+rVV10", "before_relaxation": {"source": "a measured one from the Crystallography Open Database", "space_group": "P-1", "cell": {"a": 6.44, "b": 7.446, "c": 11.41, "alpha": 82.07, "beta": 76.17, "gamma": 87.7}, "sites": [["Rb", "2i", 0.2496, 0.2415, 0.4502], ["H", "2i", 0.162, 0.005, 0.829], ["H", "2i", 0.274, 0.712, 0.605], ["H", "2i", 0.28, 0.853, 0.212], ["C", "2i", 0.1644, 0.8561, 0.703], ["C", "2i", 0.1699, 0.8974, 0.8288], ["C", "2i", 0.2997, 0.7465, 0.2539], ["C", "2i", 0.3333, 0.7631, 0.3803], ["O", "2i", 0.0504, 0.9486, 0.6473], ["O", "2i", 0.2406, 0.6476, 0.4674], ["O", "2i", 0.2791, 0.7199, 0.6683], ["O", "2i", 0.451, 0.8857, 0.3868], ["Cl", "2i", 0.0648, 0.1939, 0.0715], ["Cl", "2i", 0.0676, 0.6256, 0.2563], ["Cl", "2i", 0.397, 0.8224, 0.8804], ["Cl", "2i", 0.4715, 0.3608, 0.8261]]}}, "notes_on_the_results": {"notes": ["DFT reaches this structure both by itself and after a learned potential has taken the relaxation's first steps. No distortion of lower symmetry was looked for, except any that an order of spins or orbitals brings, so the crystal may be unstable against one.", "The crystal's relaxation moved far from the starting structure.", "Its volume ends 8% smaller than in the measured structure from which it began. The calculation leaves out thermal and zero-point expansion.", "The strongest bonds, judged by their lengths, form layers, and the shortest contact between those is H–Cl at 2.85 Å. Between atoms other than H it is Cl–Cl at 3.28 Å.", "No moments survive from a start with parallel spins.", "The band gap is indirect, from the zone-boundary point k = (0, 0.5, 0.5) to a point near k = (0.33, 0.2, −0.13). The least direct gap lies at a point near k = (0.27, 0.41, 0.62). Here k is in the reciprocal axes of the conventional cell."]}, "run_times": {"relaxation_and_ground_state": ["The learned potential PET-MAD, first guess at the structure, which DFT may not use (32 atoms): 22 s on 4 vCPUs (Intel Xeon).", "r²SCAN+rVV10 single point, 2 runs (32 atoms, 24 k-points, spin-polarised): 11 to 14 s each on 16 vCPUs (AMD EPYC).", "r²SCAN+rVV10 relaxation, 4 runs (32 atoms): from 9 s (18 k-points, 2 steps) to 48 s (90 k-points, 2 steps) on 16 vCPUs, summing to 1.7 min.", "r²SCAN+rVV10 single point with band energies, 2 runs (32 atoms, 24 k-points): 11 s (bands at 46 k-points) and 19 s (bands at 105 k-points) on 16 vCPUs (AMD EPYC).", "Together these used 43 vCPU-minutes."]}}